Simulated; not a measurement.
{"formula": "La2Cd2SbPO2", "space_group": "P4mm", "property": "spin–orbit splittings at the band edges", "method": {"name": "r²SCAN with spin–orbit coupling", "program": "dft", "known_error": "In our tests on 11 semiconductors with no atom heavier than tellurium, r²SCAN's split-off energies were typically 5% under the measured ones (in Carrier and Wei, arXiv:cond-mat/0403409), while its gaps are usually too narrow, and its spin splittings have had only one test against measurement (Sakano et al., arXiv:1205.3005)."}, "notes": ["The bands, and so the gap, were made self-consistent with spin–orbit coupling, with no atom moved.", "The remaining notes are on the crystal's structure and ground state.", "The gap in r²SCAN is typically 20 to 30% too narrow, by our tests.", "With spin–orbit coupling a gap in r²SCAN is usually too narrow, so it needn't be nearer the real one than the gap without."], "values": {"r²SCAN_gap_without_the_coupling_eV": 1.21, "r²SCAN_gap_with_the_coupling_eV": 1.06, "valence_top_at": "Γ", "conduction_bottom_at": "Γ", "valence_spin_splitting_meV": 0, "valence_spin_splitting_coefficient_α_eV_Å": 0.11, "conduction_spin_splitting_meV": 0, "conduction_spin_splitting_coefficient_α_eV_Å": 0.12}, "structure": {"cell": {"a": 4.263, "c": 9.474}, "sites": [["La", "1a", 0, 0, 0], ["La", "1b", 0.5, 0.5, 0.2401], ["Cd", "2c", 0.5, 0, 0.6474], ["Sb", "1a", 0, 0, 0.4409], ["P", "1b", 0.5, 0.5, 0.8227], ["O", "2c", 0.5, 0, 0.1211]], "relaxed_in": "r²SCAN", "starting_structure": "a calculated one from the Open Quantum Materials Database"}, "ground_state": {"method": "r²SCAN", "program": "dft", "energy_above_hull_meV_per_atom": 14, "magnetic_order": "none"}, "notes_on_the_results": {"notes": ["Without the coupling, neither edge is a threefold level that lies clear of the other bands, so no split-off energy is given.", "Spins at the valence edge: the band's two branches lie within 1 meV of each other. Near Γ they part by 2αk, with a linear coefficient α of 0.11 eV Å across [0 0 1] and next to nothing along it. The two branches carry next to no spin.", "Spins at the conduction edge: the band's two branches lie within 1 meV of each other. Near Γ they part by 2αk, with a linear coefficient α of 0.12 eV Å across [0 0 1] and next to nothing along it. The spins circle round the point at right angles to k, in Rashba's pattern. Their component along any one axis makes up at most 50% of their squared length, with each direction of k weighted by its splitting squared. Rashba's pattern makes up 100% of the spins' squared length, with the same weights."]}, "run_times": {"this_property": ["r²SCAN+SOC single point with band energies (8 atoms, 64 k-points, with a search for the band edges over many further k-points): 25 s on 16 vCPUs (Intel Xeon)."]}}